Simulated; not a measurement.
{"formula": "C6H6NO8PrS", "space_group": "P-1", "property": "electric field gradients and quadrupole couplings", "method": {"name": "r²SCAN+rVV10", "program": "our DFT code", "known_error": "In our tests on 74 crystals, 83 quadrupole couplings of various elements lay typically 10% from the measured ones, and within 25% four times in five, though small ones can be far off."}, "notes": ["The gradients are for atoms at rest. Vzz is the tensor's principal value of largest size. A coupling is the size of eQVzz/h, for the isotope's tabulated quadrupole moment Q (Stone, IAEA, INDC(NDS)-0833, 2021). A site's number counts its element's sites in the structure's order.", "Our tests had no ²H, and no ¹⁴N in a molecule. Where water or a CH₃, NH₃ or NH₄ group turns, a measured coupling is an average, and can be far smaller.", "Any hyperfine field from the 4f moments of Pr is left out.", "The remaining notes are on the crystal's structure and ground state.", "Pr is calculated as trivalent, with its 4f electrons held in the core, so their moment and levels are left out. Its PAW file is pslibrary's, regenerated with an added f projector that was set by agreement with VASP.", "Pr's filled 4f level can really lie above the anions' bands, and narrow the gap greatly.", "The gap in r²SCAN+rVV10 is usually too narrow, unless a real 4f level lies inside it."], "caution": "Some of these results are doubtful; see the notes after them.", "structure": {"cell": {"a": 6.567, "b": 7.254, "c": 10.306, "alpha": 102.79, "beta": 93.67, "gamma": 91.84}, "sites": [["N", "2i", 0.1988, 0.1272, 0.1465], ["H", "2i", 0.1448, 0.4608, 0.7225], ["H", "2i", 0.1831, 0.8448, 0.1509], ["H", "2i", 0.2227, 0.407, 0.1376], ["H", "2i", 0.3112, 0.6104, 0.6977], ["H", "2i", 0.2946, 0.3261, 0.892], ["H", "2i", 0.2694, 0.7414, 0.9112], ["Pr", "2i", 0.3314, 0.2338, 0.4857], ["C", "2i", 0.2135, 0.9423, 0.0878], ["C", "2i", 0.2351, 0.2646, 0.0795], ["C", "2i", 0.2585, 0.8903, 0.9562], ["C", "2i", 0.273, 0.2165, 0.9469], ["C", "2i", 0.2838, 0.027, 0.8822], ["C", "2i", 0.3238, 0.9807, 0.7374], ["O", "2i", 0.0392, 0.7382, 0.4949], ["O", "2i", 0.1053, 0.6366, 0.262], ["O", "2i", 0.1403, 0.1741, 0.2676], ["O", "2i", 0.2865, 0.4781, 0.7015], ["O", "2i", 0.263, 0.0957, 0.6718], ["O", "2i", 0.3328, 0.8749, 0.4093], ["O", "2i", 0.3377, 0.5597, 0.4344], ["O", "2i", 0.4208, 0.8338, 0.6939], ["S", "2i", 0.1956, 0.7019, 0.3983]], "relaxed_in": "r²SCAN+rVV10", "starting_structure": "a measured one from the Crystallography Open Database"}, "values": {"sites": {"N": {"Vzz_1e21_V_per_m2": 4.1, "asymmetry": 0.05, "Vzz_axis": "towards a neighbouring O", "isotope": "14N", "quadrupole_coupling_size_MHz": 2.03, "highest_NQR_line_MHz": 1.54}, "H1": {"Vzz_1e21_V_per_m2": 3.5, "asymmetry": 0.09, "isotope": "2H", "quadrupole_coupling_size_MHz": 0.242, "highest_NQR_line_MHz": 0.186}, "H2": {"Vzz_1e21_V_per_m2": 2.63, "asymmetry": 0.09, "isotope": "2H", "quadrupole_coupling_size_MHz": 0.182, "highest_NQR_line_MHz": 0.14}, "H3": {"Vzz_1e21_V_per_m2": 2.63, "asymmetry": 0.09, "isotope": "2H", "quadrupole_coupling_size_MHz": 0.182, "highest_NQR_line_MHz": 0.141}, "H4": {"Vzz_1e21_V_per_m2": 3.5, "asymmetry": 0.12, "isotope": "2H", "quadrupole_coupling_size_MHz": 0.242, "highest_NQR_line_MHz": 0.189}, "H5": {"Vzz_1e21_V_per_m2": 2.78, "asymmetry": 0.05, "isotope": "2H", "quadrupole_coupling_size_MHz": 0.192, "highest_NQR_line_MHz": 0.146}, "H6": {"Vzz_1e21_V_per_m2": 2.84, "asymmetry": 0.06, "isotope": "2H", "quadrupole_coupling_size_MHz": 0.196, "highest_NQR_line_MHz": 0.15}, "Pr": {"Vzz_1e21_V_per_m2": null}, "C1": {"Vzz_1e21_V_per_m2": -3.14, "asymmetry": 0.24}, "C2": {"Vzz_1e21_V_per_m2": -3.26, "asymmetry": 0.22}, "C3": {"Vzz_1e21_V_per_m2": 3.05, "asymmetry": 0.1}, "C4": {"Vzz_1e21_V_per_m2": 3.32, "asymmetry": 0.15}, "C5": {"Vzz_1e21_V_per_m2": 2.84, "asymmetry": 0.22}, "C6": {"Vzz_1e21_V_per_m2": 3.6, "asymmetry": 0.31}, "O1": {"Vzz_1e21_V_per_m2": 13.5, "asymmetry": 0.1, "isotope": "17O", "quadrupole_coupling_size_MHz": 8.34, "highest_NQR_line_MHz": 2.5}, "O2": {"Vzz_1e21_V_per_m2": 12.8, "asymmetry": 0.13, "isotope": "17O", "quadrupole_coupling_size_MHz": 7.9, "highest_NQR_line_MHz": 2.36}, "O3": {"Vzz_1e21_V_per_m2": 25.8, "asymmetry": 0.43, "isotope": "17O", "quadrupole_coupling_size_MHz": 16.0, "highest_NQR_line_MHz": 4.63}, "O4": {"Vzz_1e21_V_per_m2": -12.4, "asymmetry": 0.88, "isotope": "17O", "quadrupole_coupling_size_MHz": 7.7, "highest_NQR_line_MHz": 2.07}, "O5": {"Vzz_1e21_V_per_m2": -13.7, "asymmetry": 0.48, "isotope": "17O", "quadrupole_coupling_size_MHz": 8.45, "highest_NQR_line_MHz": 2.43}, "O6": {"Vzz_1e21_V_per_m2": 13.7, "asymmetry": 0.19, "isotope": "17O", "quadrupole_coupling_size_MHz": 8.5, "highest_NQR_line_MHz": 2.53}, "O7": {"Vzz_1e21_V_per_m2": 13.6, "asymmetry": 0.23, "isotope": "17O", "quadrupole_coupling_size_MHz": 8.43, "highest_NQR_line_MHz": 2.5}, "O8": {"Vzz_1e21_V_per_m2": -12.7, "asymmetry": 0.69, "isotope": "17O", "quadrupole_coupling_size_MHz": 7.84, "highest_NQR_line_MHz": 2.18}, "S": {"Vzz_1e21_V_per_m2": -2.05, "asymmetry": 0.86, "isotope": "33S", "quadrupole_coupling_size_MHz": 3.44, "highest_NQR_line_MHz": 1.92}}}, "ground_state": {"method": "r²SCAN+rVV10", "program": "our DFT code", "energy_above_hull_meV_per_atom": 206, "magnetic_order_without_4f_moments": "none"}, "notes_on_the_results": {"notes": ["In 10²¹ V/m², Vzz comes out as −7.25 (asymmetry 0.22) at Pr. That isn't given as a value, since the 4f electrons are frozen as a round shell, which leaves out their own gradient.", "By Löwdin's projections, N's p orbital along the axis of Vzz holds 1.03 electrons, and the two across it 1.26 each on average. These counts move charge from anions to cations, so they compare only between sites with like neighbours, and to about 0.03 electron. In our tests such counts followed large changes of a gradient, but not always those of about 10%.", "Where the asymmetry is near 1, Vzz's sign and axis say little."]}, "run_times": {"this_property": ["Our DFT code, r²SCAN+rVV10 single point with electric field gradients (46 atoms, 90 k-points): 29 s on 16 vCPUs (AMD EPYC).", "Our DFT code, r²SCAN+rVV10 single point (46 atoms, 90 k-points): 40 s on 16 vCPUs (AMD EPYC).", "Together these used 18 vCPU-minutes."]}}